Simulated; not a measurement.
{"formula": "Mg4Pt2Au3", "space_group": "C2/m", "property": "optical response and colour of a metal", "method": {"name": "r²SCAN", "program": "dft", "known_error": "In our tests on 21 metals, its reflectance near 633 nm missed the measured one by 4 percentage points in the median, but by 19 to 28 in copper, TiN and AuAl₂, and in an earlier test by 38 in VN."}, "notes": ["The spectrum is that of independent particles, without local fields or spin–orbit coupling. The free electrons' damping isn't calculated, but taken as 0.1 eV. The transitions between bands are smeared by 0.1 eV, and their lifetimes, which would smooth peaks and dips, are left out.", "A reflectance is a flat surface's at normal incidence, and the colour is that of its mirror reflection in daylight. They and ε are means over polarisations. The film is free-standing and has that mean ε, and the sunlight is AM1.5G. The sphere is far smaller than the wavelength, and a value for a range is a mean over photon energy.", "r²SCAN puts the filled d bands of Au too high, so any transitions from them begin too low, in a true metal by some tenths of an eV.", "The lowest plasmon is taken as the first energy at which ε₁ rises through zero with an ε₂ under 2, or under 5 if that zero is sharp."], "structure": {"cell": {"a": 8.599, "b": 4.115, "c": 8.612, "beta": 102.11}, "sites": [["Mg", "4i", 0.0163, 0, 0.3316], ["Mg", "4i", 0.3365, 0, 0.1105], ["Pt", "4i", 0.3265, 0, 0.7879], ["Au", "2a", 0, 0, 0], ["Au", "4i", 0.3375, 0, 0.4316]], "relaxed_in": "r²SCAN", "starting_structure": "a calculated one from the Alexandria database"}, "values": {"unscreened_plasma_energy_of_free_electrons_eV": 6.31, "least_unscreened_plasma_energy_over_polarisations_eV": 6.05, "polarisation_of_plasmon_and_onset": "none, as they are those of the mean ε", "lowest_plasmon_eV": null, "interband_onset_eV": null, "reflectance_percent": {"450 nm": 56, "550 nm": 64, "633 nm": 72, "650 nm": 72}, "permittivity_at_633_nm": {"ε1": -13, "ε2": 13}, "interband_ε2": {"0.5 eV": 67, "0.75 eV": 45, "1 eV": 35, "1.25 eV": 27, "1.5 eV": 22, "2 eV": 12, "3 eV": 9.2, "5 eV": 4.6}, "plasmonic_quality_−ε1/ε2_at_633_nm": 1.0, "colour_CIELAB": {"L*": 85, "a*": 2, "b*": 8, "C*": 8}, "sunlight_absorbed_by_an_opaque_piece_percent": 28, "daylight_through_a_10_nm_film_percent": 32, "width_of_hyperbolic_range_eV": 0.0, "absorption_of_a_small_sphere_in_water_um2_per_um3": {"400 to 700 nm": 22, "700 to 1350 nm": 3.5}, "mean_interband_ε2_from_800_to_2500_nm": 37}, "ground_state": {"method": "r²SCAN", "program": "dft", "energy_above_hull_meV_per_atom": 47, "magnetic_order": "none"}, "notes_on_the_results": {"notes": ["The free electrons' plasma energy is 6.31 eV (6.7 at 5° from a, 6.2 along b and 6.0 nearly perpendicular to the ab plane). The mean ε₁ first rises through zero at 7.99 eV, but with an ε₂ of 2.7 that is too damped to count as a plasmon. With such a loss a zero counts only if its width is under a fifth of its energy, and this one's width is more than that energy. The mean ε has no plasmon up to 24 eV.", "The mean ε₂ of the transitions between bands is already over 1 at 0.3 eV, the lowest energy that is looked at, so no onset is given.", "At 633 nm, depending on the polarisation, the reflectance runs from 70 to 73%, a contrast of 3 points.", "The absorption of a small sphere of it in water has no strong, clear peak between 0.5 and 5 eV, but rises to 95 μm² per μm³ by 5 eV. The sphere's plasmon needs ε₁ near −3.5 and a small ε₂.", "From 7.74 eV to 8 eV, the highest that is looked at, ε₁ is negative for one polarisation and positive for another. But to count as hyperbolic it has to be larger in size than ε₂ in both, and no such range is 0.05 eV wide. Within that stretch it comes nearest at 7.96 eV, where ε is −0.11 + 2.9i nearly perpendicular to the bc plane and 0.10 + 2.7i at 4° from c."]}, "run_times": {"this_property": ["r²SCAN single point with independent-particle optics (9 atoms, 384 k-points, 192-point k-mesh for the optics, 123 bands, k·p interpolation between the k-points): 87 s on 4 vCPUs (AMD EPYC)."]}}